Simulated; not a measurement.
{"formula": "Sc4GaAlN2", "space_group": "P-6m2", "property": "optical response and colour of a metal", "method": {"name": "r²SCAN", "program": "dft", "known_error": "In our tests on 21 metals, its reflectance near 633 nm missed the measured one by 4 percentage points in the median, but by 19 to 28 in copper, TiN and AuAl₂, and in an earlier test by 38 in VN."}, "notes": ["The spectrum is that of independent particles, without local fields or spin–orbit coupling. The free electrons' damping isn't calculated, but taken as 0.1 eV. The transitions between bands are smeared by 0.1 eV, and their lifetimes, which would smooth peaks and dips, are left out.", "A reflectance is a flat surface's at normal incidence, and the colour is that of its mirror reflection in daylight. They and ε are means over polarisations. The film is free-standing and has that mean ε, and the sunlight is AM1.5G. The sphere is far smaller than the wavelength, and a value for a range is a mean over photon energy. The dip is the lowest clear local minimum from 390 to 750 nm, and its place is only rough.", "The lowest plasmon is taken as the first energy at which ε₁ rises through zero with an ε₂ under 2, or under 5 if that zero is sharp. The strongest peak of energy loss can lie far higher. Over 8 eV ε₁ often grazes zero, so the plasmon can be many eV wide, and another zero could have counted. Its energy hasn't been tested against measurement."], "values": {"unscreened_plasma_energy_of_free_electrons_eV": 4.16, "least_unscreened_plasma_energy_over_polarisations_eV": 1.93, "polarisation_of_plasmon_and_onset": "across c", "lowest_plasmon_eV": 13.51, "interband_onset_eV": null, "reflectance_percent": {"450 nm": 45, "550 nm": 49, "633 nm": 45, "650 nm": 45}, "permittivity_at_633_nm": {"ε1": 3.9, "ε2": 12}, "dip_in_reflectance": {"wavelength_nm": 630, "reflectance_percent": 45}, "interband_ε2": {"0.5 eV": 24, "0.75 eV": 30, "1 eV": 18, "1.25 eV": 12, "1.5 eV": 12, "2 eV": 12, "3 eV": 7.8, "5 eV": 7.7}, "colour_CIELAB": {"L*": 75, "a*": -6, "b*": 3, "C*": 6}, "sunlight_absorbed_by_an_opaque_piece_percent": 48, "daylight_through_a_10_nm_film_percent": 31, "width_of_hyperbolic_range_eV": 0.0, "absorption_of_a_small_sphere_in_water_um2_per_um3": {"400 to 700 nm": 22, "700 to 1350 nm": 7.2}, "mean_interband_ε2_from_800_to_2500_nm": 19}, "structure": {"cell": {"a": 3.216, "c": 14.226}, "sites": [["Sc", "2g", 0, 0, 0.3323], ["Sc", "2h", "1/3", "2/3", 0.1594], ["Ga", "1a", 0, 0, 0], ["Al", "1d", "1/3", "2/3", 0.5], ["N", "2i", "2/3", "1/3", 0.2459]], "relaxed_in": "r²SCAN", "starting_structure": "a calculated one from the Open Quantum Materials Database"}, "ground_state": {"method": "r²SCAN", "program": "dft", "energy_above_hull_meV_per_atom": 118, "magnetic_order": "none"}, "notes_on_the_results": {"notes": ["The free electrons' plasma energy is 4.16 eV (4.9 across c and 1.9 along c). The plasmon is given for light polarised across c, where the crystal conducts best. That polarisation's ε₁ first rises through zero at 3.10 eV, but with an ε₂ of 6.2 that is too damped to count as a plasmon. The lowest zero that is sharp, or has little loss, is the plasmon at 13.51 eV.", "Up to 8 eV, the mean ε₂ of the transitions between bands has local peaks of 32 at 0.7 eV, 15 at 2.3 eV and 8.6 at 5.2 eV. For light polarised across c, the ε₂ of the transitions between bands is already over 1 at 0.3 eV, the lowest energy that is looked at, so no onset is given. A clear window, in which it stays under 1 just above the plasmon, is looked for only where the plasmon lies under 5 eV.", "At 633 nm, by axis, ε is −0.75 + 12i across c and 13 + 12i along c. Depending on the polarisation, it reflects 46% across c and 41% along c, a contrast of 5 points.", "The absorption of a small sphere of it in water has no strong, clear peak between 0.5 and 5 eV. The sphere's plasmon needs ε₁ near −3.5 and a small ε₂.", "From 0.49 eV to 2.57 eV, ε₁ is negative for one polarisation and positive for another, and that is the widest of several such stretches. But to count as hyperbolic it has to be larger in size than ε₂ in both, and no such range is 0.05 eV wide. Within that stretch it comes nearest at 1.11 eV, where ε is −17 + 17i across c and 8.0 + 7.7i along c."]}, "run_times": {"this_property": ["r²SCAN single point with independent-particle optics (8 atoms, 588 k-points, 96 bands, k·p interpolation between the k-points): 2.0 min on 4 vCPUs (Intel Xeon)."]}}